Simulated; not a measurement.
{"formula": "TaVF6", "space_group": "R-3m", "property": "lattice thermal conductivity", "of": {"temperature_K": 300}, "method": {"name": "harmonic phonons by finite displacements in r²SCAN+U", "program": "Our DFT code for the forces and phonopy 4.13 for the interpolation, with our own scripts for the force constants and sums", "known_error": "In our tests of r²SCAN, 11 of 136 crystals with a measured structure had an imaginary mode, and in 7 crystals whose lowest mode was at 20i to 73i cm⁻¹, VASP's lay within 9 cm⁻¹ of it."}, "notes": ["The values leave out spin–orbit coupling.", "The remaining notes are on the crystal's structure and ground state.", "With spin–orbit coupling a gap in r²SCAN+U is usually too narrow, so it needn't be nearer the real one than the gap without.", "The magnetic orders were compared without spin–orbit coupling, which is strong on Ta, and can change which is lowest.", "r²SCAN+U can choose the wrong magnetic order, or give one to a crystal that really has none."], "caution": "Some of these results are doubtful; see the notes after them.", "values": {"conductivity_W_per_m_K": null}, "structure": {"cell": {"a": 5.892, "c": 13.105}, "sites": [["Ta", "3a", 0, 0, 0], ["V", "3b", 0, 0, 0.5], ["F", "18h", 0.1664, 0.8336, 0.5896]], "relaxed_in": "r²SCAN+U (U = 1 eV on V)", "starting_structure": "a calculated one from the Alexandria database"}, "ground_state": {"method": "r²SCAN+U", "program": "our DFT code", "energy_above_hull_meV_per_atom": 82, "magnetic_order": "ferrimagnetic"}, "notes_on_the_results": {"notes": ["No conductivity was calculated, since the Boltzmann equation needs every phonon to be real.", "There are imaginary modes at 2 of the 4 wavevectors that were calculated. The lowest calculated mode is 30i cm⁻¹ at Γ. It has 100% of its kinetic energy on F. F moves furthest. So the crystal would distort at 0 K, unless zero-point motion prevents it. Heat can make such a structure stable, which harmonic phonons can't show.", "The remaining notes are on the crystal's structure and ground state.", "Another structure of this formula, one built by analogy with a form of NbVF₆, in space group P-1, lies 7 meV per atom below the crystal.", "The crystal has moments on Ta, which has no U, and in our tests on such compounds the gap in r²SCAN+U was typically a third of HSE06's."]}, "run_times": {"this_property": ["Our DFT code, r²SCAN+U single point (8 atoms, 8×8×8 k-mesh, spin-polarised): 19 s on 4 vCPUs (AMD EPYC).", "Our DFT code, r²SCAN+U single point, 27 runs (spin-polarised): from 27 s (8 atoms, 8×8×8 k-mesh) to 73 s (16 atoms, 256 k-points) on 16 vCPUs (AMD EPYC), summing to 22 min.", "Our DFT code, PBEsol+U single point, 5 runs (8 atoms, spin-polarised): from 5 s (50 k-points, light settings) to 11 s (7×7×7 k-mesh) on 4 vCPUs (AMD EPYC), summing to 34 s.", "Our DFT code, PBEsol+U search for the lowest filling of the orbitals, 2 runs (8 atoms, 3×3×3 k-mesh, spin-polarised, light settings): 3 to 11 s each on 4 vCPUs (AMD EPYC).", "Our DFT code, PBEsol+U relaxation (8 atoms, 4×4×4 k-mesh, spin-polarised, 6 steps): 12 s on 4 vCPUs (AMD EPYC).", "Our DFT code, PBEsol+U single point with band energies, 2 runs (8 atoms, 7×7×7 k-mesh, spin-polarised): 12 s (bands at 35 k-points) and 17 s (bands at 72 k-points) on 4 vCPUs (AMD EPYC).", "Our DFT code, PBEsol+U DFPT permittivity and Born charges with their ground state (8 atoms, 5×5×5 k-mesh, further k-points of its own for the field's response, spin-polarised): 16 s on 16 vCPUs (AMD EPYC).", "phonopy, phonon spectrum and thermal properties from given force constants (8 atoms): 2 s on 4 vCPUs (AMD EPYC).", "phonopy, phonon density of states from given force constants (8 atoms): 2 s on 4 vCPUs (AMD EPYC).", "Together these used 6.1 vCPU-hours."]}}